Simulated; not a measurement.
{"formula": "CoO", "space_group": "Fm-3m", "property": "the electronic and static permittivities, Born charges and optical vibrations at Γ", "method": {"name": "the dielectric response, starting from the crystal as relaxed in r²SCAN0", "program": "our DFT code", "as_run": ["A magnet's response isn't set up here in r²SCAN0, so the crystal was relaxed again in r²SCAN. Its cell is then 0.4% smaller, and its gap on the k-mesh is 0.91 eV."], "in_general": "Perturbation theory gives the electronic permittivity and, except in most magnets, the Born charges. Where it can't take the ground state's functional, another stands in. Harmonic vibrations give the ions' part. Against measurements, r²SCAN's electronic permittivity was typically 5% off (HSE06's 2%), at worst 31% high or 66% low, and the top frequency 3%. Across 120 crystals, r²SCAN's static permittivity was typically 4% off below 20, and 21% above. Our DFT code gives the electrons' response and force constants. A repeat uses VASP. Our own scripts take slopes where runs give only forces or Berry phases, impose symmetry and sum rules, find the modes, and apply Gonze and Lee's formulas."}, "values": {"electronic_permittivity": null, "static_permittivity": null, "refractive_index": null, "birefringence": null, "lowest_optical_vibration_at_Γ_in_cm⁻¹": null, "highest_vibration_at_Γ_without_the_longitudinal_shift_in_cm⁻¹": null, "highest_vibration_at_Γ_with_the_longitudinal_shift_in_cm⁻¹": null}, "structure": {"cell": {"a": 4.235}, "sites": [["Co", "4a", 0, 0, 0], ["O", "4b", 0.5, 0.5, 0.5]], "relaxed_in": "r²SCAN0", "starting_structure": "a measured one from the Crystallography Open Database"}, "notes_on_the_results": {"notes": ["Permittivity: no result. A magnet's response isn't set up here in r²SCAN0, so the crystal was relaxed again in r²SCAN. Its cell is then 0.4% smaller, and its gap on the k-mesh is 0.91 eV. This run in r²SCAN, on its own k-mesh, didn't regain the gap that the ground state's run has."]}, "run_times": {"this_calculation": ["Our DFT code, r²SCAN relaxation, with its SCF unconverged (4 atoms, 500 k-points, spin-polarised): 14 s on 4 vCPUs (Intel Xeon).", "Our DFT code, r²SCAN relaxation (4 atoms, 500 k-points, spin-polarised, 4 steps): 10 s on 16 vCPUs (Intel Xeon).", "Our DFT code, r²SCAN single point, 2 runs (4 atoms, spin-polarised): 23 s (1,323 k-points) and 28 s (1,600 k-points) on 4 vCPUs (Intel Xeon).", "Our DFT code, r²SCAN single point with band energies, 3 runs (4 atoms, 1,323 k-points, spin-polarised): from 24 s (bands at 26 k-points) to 30 s (bands at 302 k-points) on 4 vCPUs (Intel Xeon), summing to 82 s.", "Our DFT code, r²SCAN finite-difference Γ-point phonons with their ground state, stopped by an error (4 atoms, 784 k-points, spin-polarised): 6 s on 16 vCPUs (Intel Xeon).", "Together these used 14 vCPU-minutes."]}}